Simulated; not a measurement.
{"formula": "Ca2InGa7", "space_group": "P-4m2", "property": "plasma frequency and Fermi velocity", "method": {"name": "r²SCAN", "program": "The DFT code and BoltzTraP2 26.3.1", "known_error": "In our tests on 28 metals, its plasma frequencies missed the measured ones by 13% in the median and were mostly too high, most of all in the magnets Fe and FeSn, at 1.7 and 2.6 times the measured."}, "caution": "Some of these results are doubtful; see the notes after them.", "values": {"plasma_frequency_eV": null, "rms_fermi_velocity_1e5_m_per_s": null, "resistivity_times_mean_free_path_1e-16_ohm_m2": null}, "structure": {"cell": {"a": 4.4, "c": 10.777}, "sites": [["Ca", "2g", 0, 0.5, 0.2614], ["In", "1a", 0, 0, 0], ["Ga", "1b", 0.5, 0.5, 0], ["Ga", "1c", 0.5, 0.5, 0.5], ["Ga", "1d", 0, 0, 0.5], ["Ga", "2g", 0, 0.5, 0.6292], ["Ga", "2g", 0, 0.5, 0.8553]], "relaxed_in": "r²SCAN", "starting_structure": "a calculated one from the Alexandria database"}, "ground_state": {"method": "r²SCAN", "program": "dft", "energy_above_hull_meV_per_atom": 22, "magnetic_order": "none"}, "notes_on_the_results": {"notes": ["The sums over the Fermi surface are at 300 K, without spin–orbit coupling. The plasma frequency is Drude's, unscreened. All electrons are taken to have one mean free path λ, which isn't calculated. Correlations that make electrons heavier are left out. The figures below failed a check, so they are only a guide, and aren't given as values.", "The plasma frequency is 4.81 eV in the ab plane and 2.43 along c, with a root mean square of 4.17. The root-mean-square velocity is 9.04 × 10⁵ m/s. On their own k-mesh, these sums have 0.17 states per eV and atom at the Fermi level.", "The resistivity times λ is 21.5 × 10⁻¹⁶ Ω m² in the ab plane and 67.3 along c, with a harmonic mean of 27.8.", "These figures aren't quite converged: between the two densest k-meshes that were used, the lowest, the middle and the highest plasma frequency differ by 0.01, 0.17 and 0.17 eV, and their root mean square by 3%.", "These figures fail our check of the slopes at some points, where the interpolated ones are about 7% too shallow."]}, "run_times": {"this_property": ["r²SCAN single point with band energies (10 atoms, 256 k-points, bands at 50 k-points): 27 s on 4 vCPUs (AMD EPYC).", "r²SCAN single point with band energies, 17 runs (10 atoms, 256 k-points): from 15 s (bands at 252 k-points) to 92 s (bands at 2,079 k-points) on 16 vCPUs (AMD EPYC), summing to 14 min.", "BoltzTraP2, band interpolation and Boltzmann transport, 5 runs (10 atoms): from 5 s (5 bands, 50 irreducible k-points) to 23 s (6 bands, 1,560 irreducible k-points) on 4 vCPUs (AMD EPYC), summing to 52 s.", "BoltzTraP2, band interpolation and Boltzmann transport, 2 runs (10 atoms, 6 bands): 1.7 min (4,158 irreducible k-points) and 9.9 min (11,532 irreducible k-points) on 32 vCPUs (AMD EPYC).", "Together these used 10 vCPU-hours."]}}